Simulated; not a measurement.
{"formula": "SnGeO4", "space_group": "I4_1md", "property": "point defect", "of": {"defect": "interstitial H"}, "method": {"name": "HSE06 supercell at one k-point, with the atoms held where r²SCAN left them after a search in PBEsol, and corrected for its size", "program": "VASP 6.6.1, with our DFT code for the band gap and the permittivities, and pydefect 0.10.1 for the correction", "known_error": "Hydrogen's levels were 0.09 eV from measured ones on average in eight semiconductors, though in wide gaps it came out deep where a shallow state is also seen."}, "notes": ["Charges from +1 to −1 were calculated, in a supercell of 96 atoms whose images lie 11.0 Å apart. There, at one mean-value k-point, away from Γ, VASP relaxed eleven defect structures with PBEsol, and then, with r²SCAN, the best at each charge that the defect held. A relaxation stops, often at its first step in the second functional, once it is predicted to gain under 4 meV more in the first or 8 meV in the second, and that gain is counted. One that runs out of steps may have up to 50 meV left. The size correction (after Kumagai and Oba) uses a static permittivity of 10.1 to 17.8 by axis.", "Only its likeliest places were calculated, so a lower one may have been missed. Only the nearest neighbours are listed, so longer bonds may be left out.", "The remaining notes are on the crystal's structure and ground state.", "The gap of an oxide of Zn, Cd, In or tetravalent Sn in r²SCAN is often half the real one."], "caution": "Some of these results are doubtful; see the notes after them.", "values": {"host_band_gap_eV": 3.06, "stable_charges": [1, 0], "transition_levels": [{"charges": "+1/0", "above_valence_band_eV": 3.04, "below_conduction_band_eV": 0.01, "kind": "shallow donor"}]}, "structure": {"cell": {"a": 6.506, "c": 6.074}, "sites": [["Sn", "4a", 0, 0, 0], ["Ge", "4a", 0, 0, 0.497], ["O", "8b", 0, 0.1902, 0.2671], ["O", "8b", 0, 0.1944, 0.7327]], "relaxed_in": "r²SCAN", "starting_structure": "a calculated one from the Alexandria database"}, "ground_state": {"method": "r²SCAN", "program": "our DFT code", "energy_above_hull_meV_per_atom": 50, "magnetic_order": "none"}, "notes_on_the_results": {"notes": ["VASP then ran HSE06 on two of the defect's structures and on the perfect cell, with the atoms held. Those are the states that were stable in r²SCAN or might become so, and the hybrid hasn't tested any other charge. The valence-band top is the perfect cell's highest level, moved by r²SCAN's step from its k-point to the true top, and the gap of 3.1 eV is HSE06's by our DFT code. These values leave out spin–orbit coupling, which hardly changes the ground state's gap.", "As the Fermi level rises through the gap, the defect's charge goes from +1 to 0. (+1/0) is shallow: no deeper state of its electron was found, and a hydrogen-like model with a calculated band mass of 0.24 free-electron masses binds it by roughly 0.015 eV. No negative state was found to be stable in the gap.", "Counting from the valence-band top, the study from r²SCAN's energies, in the same gap, has (+1/0) shallow, about 0.015 eV from the conduction-band bottom by a hydrogen-like model.", "At a charge of +1, it has 1 O at 1.00 Å.", "In HSE06 some of the charge is in a band at a charge of 0, so that state is left out.", "These further numbers aren't settled. A state at a charge of 0 isn't counted, since some of the charge is in a band. If it is counted, then by HSE06's own states, at +1 and 0, (+1/0) lies 0.77 eV inside the conduction band. The energy of so spread an electron depends on the cell. At its one k-point, the perfect crystal's lowest empty level lies 1.02 eV above the conduction-band bottom, and the electron gains up to 0.13 eV by exchange with itself.", "A shallow level's depth isn't the hybrid's own, since the model takes its mass and permittivity from the study in r²SCAN. HSE06 often makes so wide a gap too narrow, by a few tenths of an eV or, in the widest, by over 2 eV, so levels may lie further from one edge or both than is given, and one just inside the true gap may be missed."]}, "run_times": {"this_property": ["Our DFT code, r²SCAN single point (12 atoms, 4×4×4 k-mesh): 8 s on 4 vCPUs (AMD EPYC).", "Our DFT code, HSE06 single point (12 atoms, 4×4×4 k-mesh): 16 s on 16 vCPUs (AMD EPYC).", "Our DFT code, r²SCAN single point with band energies (12 atoms, 192 k-points, bands at 4 k-points): 11 s on 4 vCPUs (AMD EPYC).", "Our DFT code, r²SCAN DFPT Γ-point phonons, permittivity and Born charges with their ground state (12 atoms, 5×5×5 k-mesh, further k-points of its own for the field's response): 35 s on 16 vCPUs (AMD EPYC).", "pydefect, finite-size charge corrections, 14 runs: 2 to 3 s each on 4 vCPUs (Intel Xeon), summing to 31 s.", "Its runs, timed or not, include those on the perfect crystal, and the semilocal search for the defect's structures."]}}